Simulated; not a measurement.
{"formula": "K3Y3ThTe8", "space_group": "R-3m", "property": "relaxed structure and formation energy", "method": {"name": "r²SCAN+rVV10", "program": "our DFT code"}, "notes": ["A learned potential took the relaxation's first steps, and DFT finished it. No distortion of lower symmetry was looked for, except any that an order of spins or orbitals brings, so the crystal may be unstable against one.", "The values with spin–orbit coupling rest on a further run, with no atom moved. All the others leave it out. In our tests on ThN and ThTe, the coupling raised the formation energy by 0.01 eV per atom in our DFT code, but by 0.06 and 0.03 in VASP.", "The hull is built from a list of measured and predicted phases of these elements, in the same method. Most of those were relaxed by a learned potential and then loosely by DFT, which in a few left the potential's cell as it was.", "In our tests the cohesive energies of 22 transition metals missed by 0.4 eV per atom on average, and a compound carries its elements' errors in proportion.", "In our tests the cohesive energies of Th to Cm missed by up to 1 eV per atom.", "A label such as Te1 counts that element's sites, in the structure's order.", "The formation energy is relative to bcc K, hcp Y (ferromagnetic in r²SCAN+rVV10, unlike the real metal; the moments lower that metal by about 40 meV per Y atom), fcc Th and trigonal Te.", "Our list of phases has no other structure of this formula, so none was compared.", "Thorium has no stable isotope, so this crystal is radioactive.", "The gap in r²SCAN+rVV10 is typically 20 to 30% too narrow, by our tests.", "With spin–orbit coupling a gap in r²SCAN+rVV10 is usually too narrow, so it needn't be nearer the real one than the gap without."], "values": {"formation_energy_eV_per_atom": -1.604, "energy_above_hull_meV_per_atom": 14, "cohesive_energy_eV_per_atom": 4.42, "band_gap_eV": 1.6, "gap_is_direct": true, "least_direct_gap_eV": 1.6, "density_g_per_cm3": 4.85, "volume_Å3_per_atom": 37.34, "magnetic_order": "none", "formation_energy_with_spin_orbit_eV_per_atom": -1.598, "band_gap_with_spin_orbit_eV": 1.32, "least_direct_gap_with_spin_orbit_eV": 1.32, "dimensions_of_bonding": 3, "is_polar": false, "nearest_neighbours_Å": {"Y–Te": 3.09, "Th–Te": 3.15, "K–Te": 3.49}, "neighbours": {"K": "6 Te at 3.49 Å [KTe₆ octahedron, angles 79 to 101°]", "Y": "6 Te at 3.09 Å [YTe₆ octahedron]", "Th": "6 Te at 3.15 Å [ThTe₆ octahedron]", "Te1": "3 Y at 3.09 Å and 3 K at 3.49 Å", "Te2": "2 Y at 3.09 Å, 1 Th at 3.15 Å and 2 K at 3.49 Å"}, "lowest_mixture_of_other_formulas": [{"formula": "KYTe2", "space_group": "R-3m", "share_of_atoms": 0.8, "formation_energy_eV_per_atom": -1.666, "structure_is_from": "the Materials Project"}, {"formula": "ThTe2", "space_group": "Pnma", "share_of_atoms": 0.2, "formation_energy_eV_per_atom": -1.425, "structure_is_by_analogy": true}], "energy_above_that_mixture_meV_per_atom": 14}, "structure": {"cell": {"a": 8.898, "c": 24.503}, "sites": [["K", "9d", 0.5, 0, 0.5], ["Y", "9e", 0.5, 0, 0], ["Th", "3a", 0, 0, 0], ["Te", "6c", 0, 0, 0.2629], ["Te", "18h", 0.1636, 0.8364, 0.5953]], "relaxed_in": "r²SCAN+rVV10", "before_relaxation": {"source": "a calculated one from the Alexandria database", "space_group": "R-3m", "cell": {"a": 8.958, "c": 25.087}, "sites": [["K", "9d", 0.5, 0, 0.5], ["Y", "9e", 0.5, 0, 0], ["Th", "3a", 0, 0, 0], ["Te", "6c", 0, 0, 0.2641], ["Te", "18h", 0.1641, 0.8359, 0.5969]]}}, "notes_on_the_results": {"notes": ["Through its 6 Te, Y shares edges with 4 Y and 2 Th. Through its 6 Te, Th shares edges with 6 Y. That count leaves out K.", "No moments survive from a start with parallel spins.", "The band gap is direct, at Γ."], "on_the_method": {"known_error": "On compounds with a large volume per atom in our tests, it missed measured formation enthalpies by 0.06 eV per atom and volumes by 1.7% on average. Its competing phases and elements may have used any of our builds. Put on one zero, their energies agreed within 0.13 meV per atom in nine of ten, but about one magnetic run in fifty ended in another state."}}, "run_times": {"relaxation_and_ground_state": ["The learned potential PET-MAD, first guess at the structure, which DFT may not use (15 atoms): 12 s on 4 vCPUs (AMD EPYC).", "Our DFT code, r²SCAN+rVV10 single point, 2 runs (15 atoms, 16 k-points): 8 s and 15 s (spin-polarised) on 4 vCPUs (AMD EPYC).", "Our DFT code, r²SCAN+rVV10 relaxation (15 atoms, 16 k-points, 6 steps): 19 s on 4 vCPUs (AMD EPYC).", "Our DFT code, r²SCAN+rVV10 relaxation (15 atoms, 108 k-points, 2 steps): 5 s on 16 vCPUs (AMD EPYC).", "Our DFT code, r²SCAN+rVV10 single point with band energies (15 atoms, 16 k-points, bands at 28 k-points): 10 s on 16 vCPUs (Intel Xeon).", "Our DFT code, r²SCAN+rVV10 single point with band energies (15 atoms, 16 k-points, bands at 3 k-points): 10 s on 4 vCPUs (AMD EPYC).", "Our DFT code, r²SCAN+rVV10+SOC single point with band energies, 2 runs (15 atoms, 16 k-points): 12 s (bands at 7 k-points) and 23 s (with a search for the band edges over many further k-points) on 16 vCPUs.", "Together these used 18 vCPU-minutes."]}}